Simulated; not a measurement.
{"formula": "InSbS", "space_group": "Cm", "property": "surface energy and band edges", "of": {"face": "(0 1 0)", "termination": "InSbS, with InSbS at 2.01 Å beneath it as cut"}, "method": {"name": "r²SCAN+rVV10 on a slab, with HSE06 for the band edges that are marked so", "program": "dft", "known_error": "In our tests on ten faces, ionisation energies were on average 0.4 eV off in HSE06 and 0.8 in r²SCAN, and up to 1.1 and 1.7 too low (MgO), and seven faces' affinities 0.3 and 0.4 eV off on average, and up to 0.9 and 1.2; the surface energy is untested."}, "notes": ["The band edges are the crystal's own, and leave out the face's states in the gap.", "Layers, chains or molecules can stay where the learned potential left them, with forces under the limit, so the outer atoms' moves are unsure.", "The cut breaks 4.8 In–S (2.48 to 2.58 Å) and 2.4 Sb–Sb (2.82 Å) bonds per nm², for the two new faces together.", "The slab is bare and stoichiometric. A learned potential (PET-OMat) chose its cut and starting positions, from which r²SCAN+rVV10 relaxed it, with its middle held. A reconstruction may have been missed.", "The values leave out spin–orbit coupling.", "The remaining notes are on the crystal's structure and ground state.", "Without spin–orbit coupling, a narrow gap in r²SCAN+rVV10 of a compound of Sb, Te, Hg or Tl can be too wide as well as too narrow."], "caution": "Some of these results are doubtful; see the notes after them.", "structure": {"cell": {"a": 12.817, "b": 4.022, "c": 7.246, "beta": 116.95}, "sites": [["In", "2a", 0, 0, 0], ["In", "2a", 0.2284, 0, 0.6379], ["Sb", "2a", 0.2304, 0, 0.0294], ["Sb", "2a", 0.8893, 0, 0.2636], ["S", "2a", 0.4455, 0, 0.7499], ["S", "2a", 0.6428, 0, 0.4222]], "relaxed_in": "r²SCAN+rVV10", "starting_structure": "a calculated one from the Alexandria database", "slab": {"atoms": 54, "thickness_A": 18.1, "surface_cell": {"a": 7.25, "b": 11.52, "gamma": 97.2}}}, "values": {"surface_energy_J_per_m2": 0.8, "ionisation_energy_eV": 5.1, "electron_affinity_eV": 4.13, "ionisation_energy_hse06_eV": 5.23, "electron_affinity_hse06_eV": 3.94, "gap_at_face_eV": 0.74, "empty_surface_states_below_conduction_bottom_eV": 0.23, "tensile_surface_stress_averaged_over_directions_N_per_m": 0.5, "outer_atoms_move_out_from_slab_middle_A": {"In": -0.41, "Sb": {"least": -0.34, "greatest": 0.61}, "S": -0.04}}, "ground_state": {"method": "r²SCAN+rVV10", "program": "dft", "energy_above_hull_meV_per_atom": 70, "magnetic_order": "none"}, "notes_on_the_results": {"notes": ["Relaxing forms new In–S bonds of 2.52 Å in place of severed ones.", "It moves In atoms by up to 1.0 Å, so the values are of a face that has rearranged, and may no longer end as it was cut.", "The surface stress isn't converged with thickness: a thinner slab gives 0.7 N/m.", "The remaining notes are on the crystal's structure and ground state.", "The crystal lies 70 meV per atom above another structure of this formula, one from our own calculations in space group Pnma."]}, "run_times": {"this_property": ["The learned potential PET-OMat, first guess at the structure, which DFT may not use (6 atoms): 7 s on 4 vCPUs (AMD EPYC).", "The learned potential PET-OMat, screening and relaxations of candidate slabs, 5 runs (at most 128 atoms): from 50 s (1 face) to 5.4 min (13 faces) on 16 vCPUs, summing to 10 min.", "r²SCAN+rVV10 single point, 15 runs: from 13 s (24 atoms, 15 k-points, cell with vacuum) to 1.8 min (48 atoms, 56 k-points, cell with vacuum) on 16 vCPUs (AMD EPYC), summing to 10 min.", "r²SCAN+rVV10 single point, 7 runs: from 8 s (6 atoms, 60 k-points) to 39 s (18 atoms, 15 k-points, cell with vacuum) on 4 vCPUs (AMD EPYC), summing to 1.8 min.", "r²SCAN+rVV10 relaxation in a fixed cell, 2 runs (cell with vacuum): 46 s (36 atoms, 6 k-points, 9 steps) and 76 s (54 atoms, 8 k-points, 8 steps) on 16 vCPUs (AMD EPYC).", "r²SCAN+rVV10 single point with band energies (54 atoms, 12 k-points, bands at 17 k-points, cell with vacuum): 1.7 min on 16 vCPUs (AMD EPYC).", "r²SCAN+rVV10 single point with band energies, 2 runs (6 atoms, bands at 1 k-point): 6 s (45 k-points) and 10 s (108 k-points) on 4 vCPUs (AMD EPYC).", "HSE06 single point with band energies (6 atoms, 108 k-points, bands at 6 k-points): 24 s on 16 vCPUs (AMD EPYC).", "HSE06 single point (36 atoms, 6 k-points, cell with vacuum): 99 s on 16 vCPUs (AMD EPYC).", "Together these used 7.2 vCPU-hours.", "These runs were for 6 cuts of its faces together."]}}